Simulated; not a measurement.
{"formula": "SrGa2Si2O8", "space_group": "P2_1/c", "property": "point defect", "of": {"defect": "Ga vacancy", "site": ["Ga", "4e", 0.4305, 0.0747, 0.7282]}, "method": {"name": "r²SCAN supercell at one k-point, searched from several starting structures in PBEsol, corrected for its size, and set against HSE06's band edges", "program": "VASP 6.6.1, with our DFT code for the band edges and the permittivity, and pydefect 0.10.1 for the correction"}, "notes": ["Each charge's spin was chosen at a k-point that splits degenerate levels, and in PBEsol unless another came close there, so a higher one may be the true one. Only the nearest neighbours are listed, so longer bonds may be left out.", "The remaining notes are on the crystal's structure and ground state.", "The gap in r²SCAN is typically 20 to 30% too narrow, by our tests."], "caution": "Some of these results are doubtful; see the notes after them.", "structure": {"cell": {"a": 8.406, "b": 9.512, "c": 9.01, "beta": 90.72}, "sites": [["Sr", "4e", 0.2484, 0.0865, 0.1113], ["Ga", "4e", 0.0731, 0.6902, 0.0534], ["Ga", "4e", 0.4305, 0.0747, 0.7282], ["Si", "4e", 0.0595, 0.0817, 0.7435], ["Si", "4e", 0.4463, 0.7008, 0.062], ["O", "4e", 0.0115, 0.0689, 0.3098], ["O", "4e", 0.0593, 0.6285, 0.6232], ["O", "4e", 0.0635, 0.1932, 0.6074], ["O", "4e", 0.2365, 0.0741, 0.8197], ["O", "4e", 0.2747, 0.6441, 0.0067], ["O", "4e", 0.4261, 0.1965, 0.5727], ["O", "4e", 0.4382, 0.6363, 0.6193], ["O", "4e", 0.4842, 0.0985, 0.3058]], "relaxed_in": "r²SCAN", "starting_structure": "a calculated one from the Materials Project"}, "values": {"stable_charges": null, "transition_levels": null, "formation_energy_with_fermi_level_at_valence_band_top_eV": null, "formation_energy_with_fermi_level_in_mid_gap_eV": null}, "ground_state": {"method": "r²SCAN", "program": "our DFT code", "energy_above_hull_meV_per_atom": 0, "magnetic_order": "none"}, "notes_on_the_results": {"notes": ["Charges from +3 to −3 were calculated, in a supercell of 104 atoms whose images lie 12.2 Å apart. There, at one mean-value k-point, away from Γ, VASP relaxed 62 defect structures with PBEsol, and then, with r²SCAN, the best at each charge that the defect held. A relaxation stops, often at its first step in the second functional, once it is predicted to gain under 4 meV more in the first or 8 meV in the second, and that gain is counted. One that runs out of steps may have up to 50 meV left. The size correction (after Kumagai and Oba) uses a static permittivity of 6.5 to 7.1 by axis. Of two sites it is on the one that is lowest at a charge of −3, by 0.63 eV in PBEsol. Its other charges were started only there, and on another site its levels may differ.", "The band edges are HSE06's, by our DFT code, 6.0 eV apart. Aligned by the mean electrostatic potential, HSE06's valence-band top lies 0.85 eV below r²SCAN's, and its conduction-band bottom 0.36 eV above r²SCAN's, whose gap is 4.76 eV with the supercell's settings. Unless it is said below, a deep level stays put while those edges move, so its depth changes by that edge's shift.", "The defect's levels aren't settled, since at a charge of −1 a run didn't finish or didn't settle.", "The study goes on without counting those runs of the defect, so none of the numbers below is settled. That leaves no calculated state at a charge of −1, though one there may be stable. It may lie far lower, so any formation energy below may be far too high, and any charge beyond those that were calculated is a guess. As the Fermi level rises through the gap, the defect's charge goes from +2 to +1, then 0, then −2, then −3. (+2/+1) lies 1.45 eV above the valence-band top and 4.52 eV below the conduction-band bottom. (+1/0) lies 1.46 eV above the valence-band top and 4.50 eV below the conduction-band bottom. (0/−2) isn't settled: at a charge of −1, a state that holds its hole may be missing. Whatever that state's energy, the charges 0 and −2 cross 2.44 eV above the valence-band top and 3.53 eV below the conduction-band bottom. The charge of 0 may not be stable at all, since the state at a charge of −1 may lie lower. (−2/−3) lies 3.17 eV above the valence-band top and 2.80 eV below the conduction-band bottom.", "At a charge of −3, its 4 nearest O (at first 1.82 to 1.85 Å away) move by 0.1 to 0.8 Å outwards. At a charge of −2, with one unpaired electron and 75% of the atoms' spin on one O, its 4 nearest O (at first 1.82 to 1.85 Å away) move by up to 0.8 Å outwards. At a charge of 0, with one unpaired electron and 78% of the atoms' spin on two O, one O atom nearby moves 1.0 Å towards the site, and then has 1 O at 1.46 Å and 1 Si at 1.71 Å, while 3 other O atoms move 0.5 to 0.8 Å. At a charge of +1, with two unpaired electrons and 74% of the atoms' spin on two O, its 4 nearest O (at first 1.82 to 1.85 Å away) move by up to 0.2 Å outwards and 0.6 Å inwards, and two O have formed a bond of 1.48 Å. At a charge of +2, with one unpaired electron and 63% of the atoms' spin on one O, one O atom nearby moves 2.1 Å, into the empty site, and then has 2 O at 1.44 Å.", "Formation energy, not settled: 5.25 eV with the Fermi level in mid-gap (3.43 eV at the valence-band top and −3.51 eV at the conduction-band bottom), under the conditions of growth that favour the defect most, with a chemical potential, counted from the element at 0 K, of −3.74 eV for Ga, in equilibrium with O₂ gas at 1000 K and 1 bar, solid SiO₂ from the Materials Project and solid SrSiO₃ from the Materials Project. Under the conditions that favour it least, it costs 3.74 eV more. Where the energy is below zero, the defect would form until it had moved the Fermi level.", "At a charge of −3 the defect can capture a hole from the valence-band top, which frees 3.17 eV. Its luminescence isn't settled, since its levels aren't, so these numbers are only for information. The atoms then move, by 3.0 amu^½ Å in mass-weighted distance, and give 0.89 eV to phonons, so the emission peaks at 2.28 eV. Of that relaxation, 0.39 eV is the correction for the cell's size, mostly for the ions' polarisation beyond it. The motion and its forces are only those within the cell. By the forces that set off that motion, the phonons' mean energy is 57 meV, and so the Huang–Rhys factor is 16. That makes the band 0.53 eV wide at half its height in the cold, and 0.59 eV at 300 K. The two states' parabolas cross 1.5 eV up, which is the classical barrier to capture without light. Any error in HSE06's gap passes into these energies.", "At a charge of −1 at least one starting structure didn't settle, or rearranged the whole cell, and is left out. At a charge of −1 or above, the vacancy's holes can bond the anions around it in many ways. So further starting structures brought those anions together, or moved one towards the empty site. The most promising new structures, if any, were also relaxed in r²SCAN, and count where it finds them clearly lower. A still lower one isn't ruled out.", "The remaining notes are on the crystal's structure and ground state.", "Learned potentials relaxed some other structures of this formula and put them higher, and DFT didn't calculate them, so one may still be lower."], "on_the_method": {"known_error": "This sort of defect wasn't checked systematically, but donors' levels deeper than 0.1 eV were 0.4 eV from measured ones on average, and anion vacancies' 0.6 eV; formation energies were 0.5 eV off for Schottky and Frenkel pairs, nearly all in halides, and a like calculation of neutral oxygen vacancies was 0.8 eV off."}}, "run_times": {"this_property": ["Our DFT code, r²SCAN single point (52 atoms, 16 k-points): 17 s on 16 vCPUs (Intel Xeon).", "Our DFT code, HSE06 single point (52 atoms, 8 k-points): 2.5 min on 32 vCPUs (Intel Xeon).", "Our DFT code, r²SCAN single point with band energies (52 atoms, 36 k-points, bands at 4 k-points): 33 s on 16 vCPUs (Intel Xeon).", "Our DFT code, r²SCAN DFPT Γ-point phonons, permittivity and Born charges with their ground state (52 atoms, 16 k-points, further k-points of its own for the field's response): 5.0 min on 16 vCPUs (Intel Xeon).", "pydefect, finite-size charge corrections, 67 runs: 1 to 3 s each on 4 vCPUs, summing to 2.4 min.", "Its runs, timed or not, include those on the perfect crystal, and any on an element, but not those behind its hull of competing phases."]}}